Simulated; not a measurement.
{"formula": "Cs3Y(PO4)2", "space_group": "P2_1", "property": "point defect", "of": {"defect": "N on O's site", "site": ["O", "2a", 0.4785, 0.8002, 0.2072]}, "method": {"name": "r²SCAN supercell at one k-point, searched from several starting structures in PBEsol, relaxed in VASP, given its energies by single points in our DFT code, corrected for its size, and set against HSE06's band edges", "program": "VASP 6.6.1 for the supercells' structures, with our DFT code for their energies, our DFT code for the band edges and the permittivity, and pydefect 0.10.1 for the correction", "known_error": "Twenty-four acceptors' levels were 0.26 eV from measured ones on average, and mostly too deep; formation energies were 0.5 eV off for Schottky and Frenkel pairs, nearly all in halides, and a like calculation of neutral oxygen vacancies was 0.8 eV off. All those tests but the oxygen vacancies' had VASP's energies for the supercells, and not our DFT code's. The cells weren't relaxed again in our DFT code, which would usually change the energies only slightly. A capture's relaxation and emission peak are more sensitive to that."}, "notes": ["Charges from +1 to −1 were calculated, in a supercell of 56 atoms whose images lie 10.3 Å apart. There, at one mean-value k-point, away from Γ, VASP relaxed 13 defect structures with PBEsol, and then, with r²SCAN, the best at each charge that the defect held. A relaxation stops, often at its first step in the second functional, once it is predicted to gain under 4 meV more in the first or 8 meV in the second, and that gain is counted. One that runs out of steps may have up to 50 meV left. The size correction (after Kumagai and Oba) uses a static permittivity of 7.4 to 8.8 by axis. Of three sites it is on the one that is lowest at a charge of −1, by 0.24 and 0.54 eV in PBEsol. Its other charges were started only there, and on another site its levels may differ. Of the 16 sites that O has, only three were calculated.", "Each charge's spin was chosen at a k-point that splits degenerate levels, and in PBEsol unless another came close there, so a higher one may be the true one. Only the nearest neighbours are listed, so longer bonds may be left out. HSE06 often makes so wide a gap too narrow, by a few tenths of an eV or, in the widest, by over 2 eV, so levels may lie further from one edge or both than is given, and one just inside the true gap may be missed. The edges' error also passes into the formation energies of charged states, and of those with a shallow or localised carrier.", "The remaining notes are on the crystal's structure and ground state.", "The gap in r²SCAN is typically 20 to 30% too narrow, by our tests."], "values": {"host_band_gap_eV": 6.26, "stable_charges": [1, 0, -1], "transition_levels": [{"charges": "+1/0", "above_valence_band_eV": 1.42, "below_conduction_band_eV": 4.83}, {"charges": "0/-1", "above_valence_band_eV": 2.9, "below_conduction_band_eV": 3.36}], "formation_energy_with_fermi_level_at_valence_band_top_eV": {"+1": null, "0": 2.15, "-1": 5.05}, "formation_energy_with_fermi_level_in_mid_gap_eV": 1.92, "growth_for_these_energies": {"favours_the_defect": "most", "chemical_potentials_from_elements_at_0_K_eV": {"N": -1.03, "O": -4.02}, "in_equilibrium_with": ["N₂ gas at 1000 K and 1 bar", "solid Cs₃PO₄ from the Materials Project", "solid Cs₂P₃ from the Materials Project", "solid Y₂O₃ from the Materials Project"]}, "unpaired_electrons": {"+1": null, "0": 1, "-1": 0}, "capture_of_a_carrier": {"charge_before": 0, "captures": "electron", "zero_phonon_line_eV": 3.36, "relaxation_energy_eV": 1.34, "mean_phonon_energy_meV": 69, "huang_rhys_factor": null, "classical_barrier_to_nonradiative_capture_eV": null, "emission_peak_if_radiative_eV": 2.02, "emission_width_at_300_K_eV": 0.77}}, "structure": {"cell": {"a": 10.253, "b": 10.378, "c": 10.591, "beta": 107.64}, "sites": [["Cs", "2a", 0.0099, 0, 0.2952], ["Cs", "2a", 0.0315, 0.35, 0.1659], ["Cs", "2a", 0.2728, 0.0624, 0.0662], ["Cs", "2a", 0.2811, 0.4776, 0.5184], ["Cs", "2a", 0.332, 0.5965, 0.9572], ["Cs", "2a", 0.4768, 0.8974, 0.7207], ["Y", "2a", 0.1587, 0.1453, 0.6628], ["Y", "2a", 0.3428, 0.79, 0.3361], ["P", "2a", 0.0978, 0.6704, 0.1491], ["P", "2a", 0.1334, 0.7984, 0.5762], ["P", "2a", 0.3627, 0.1351, 0.4261], ["P", "2a", 0.3991, 0.2735, 0.8464], ["O", "2a", 0.0119, 0.2486, 0.4992], ["O", "2a", 0.0228, 0.1529, 0.7928], ["O", "2a", 0.0565, 0.616, 0.0089], ["O", "2a", 0.1149, 0.9369, 0.6248], ["O", "2a", 0.1422, 0.8146, 0.1547], ["O", "2a", 0.201, 0.7119, 0.6939], ["O", "2a", 0.2185, 0.8039, 0.4783], ["O", "2a", 0.2282, 0.6024, 0.2411], ["O", "2a", 0.2672, 0.3391, 0.7559], ["O", "2a", 0.2795, 0.1238, 0.5238], ["O", "2a", 0.2908, 0.2207, 0.3088], ["O", "2a", 0.3634, 0.1266, 0.8314], ["O", "2a", 0.3854, 0.9982, 0.3764], ["O", "2a", 0.434, 0.3152, 0.9904], ["O", "2a", 0.4785, 0.8002, 0.2072], ["O", "2a", 0.4942, 0.6908, 0.4988]], "relaxed_in": "r²SCAN", "starting_structure": "a measured one from the Crystallography Open Database"}, "ground_state": {"method": "r²SCAN", "program": "our DFT code", "energy_above_hull_meV_per_atom": 0, "magnetic_order": "none"}, "notes_on_the_results": {"notes": ["Aligned by the mean electrostatic potential, HSE06's valence-band top lies 0.81 eV below r²SCAN's, and its conduction-band bottom 0.16 eV above r²SCAN's, whose gap is 5.28 eV with the supercell's settings. Unless it is said below, a deep level stays put while those edges move, so its depth changes by that edge's shift.", "The formation energies and levels are from single points in our DFT code with r²SCAN, at the same k-point, on the structures that VASP relaxed: the perfect cell's and the defect's at charges of +1, 0 and −1. The elements' energies are our DFT code's too, as the chemical potentials are. The structures, the spins, the orbitals that decide which states count and the relaxation that follows a capture are VASP's. So are r²SCAN's own gap and band edges above, and the energy by which the perfect crystal traps a carrier, which therefore compares only roughly with the energies here.", "At a charge of −1, it has 1 P at 1.57 Å and 1 Y at 2.16 Å, where O had 1 P at 1.55 Å and 1 Y at 2.23 Å. At a charge of 0, with one unpaired electron and 75% of the atoms' spin on one N, it has 1 P at 1.62 Å and 1 Y at 2.33 Å, where O had 1 P at 1.55 Å and 1 Y at 2.23 Å. At a charge of +1, with two unpaired electrons and 72% of the atoms' spin on one N, it has 1 P at 1.68 Å and 1 Y at 2.49 Å, where O had 1 P at 1.55 Å and 1 Y at 2.23 Å.", "At a charge of 0 the defect can capture an electron from the conduction-band bottom, which frees 3.36 eV. The atoms then move, by 3.5 amu^½ Å in mass-weighted distance, and give 1.34 eV to phonons, so the emission peaks at 2.02 eV. Of that relaxation, 0.47 eV is the correction for the cell's size, mostly for the ions' polarisation beyond it. The motion and its forces are only those within the cell. By the forces that set off that motion, the phonons' mean energy is 69 meV. That makes the band 0.72 eV wide at half its height in the cold, and 0.77 eV at 300 K. The classical barrier to capture and the Huang–Rhys factor are too sensitive to the small forces that were left on the initial structure to be given. Any error in HSE06's gap passes into these energies. Stiff modes rule the phonons' mean energy, so a Huang–Rhys factor made from it would be a lower bound. The electron is taken from its band's edge, though by this method it first traps itself in this crystal, by 0.27 eV, which would lower the zero-phonon line by as much. In our tests in GaN, this method's emission peaks were 0.15 to 0.9 eV too low.", "N₂ and O₂ are taken as no richer than at 1000 K and 1 bar, and all else is at 0 K. With the Fermi level less than 1.21 eV below the conduction-band bottom its energy is below zero, so it would form until it had pushed the Fermi level back.", "With two or more holes, this defect may have a lower structure than the search found, since the atoms around it can then bond or move in more ways than were tried. So the values that this is likeliest to change aren't given, and the others are for the structures that were found."]}, "run_times": {"this_property": ["Our DFT code, r²SCAN single point (56 atoms, 12 k-points): 16 s on 16 vCPUs (AMD EPYC).", "Our DFT code, HSE06 single point with band energies (56 atoms, 6 k-points, bands at 1 k-point): 6.7 min on 32 vCPUs (Intel Xeon).", "Our DFT code, r²SCAN single point with band energies (56 atoms, 3×3×3 k-mesh, bands at 4 k-points): 20 s on 16 vCPUs (AMD EPYC).", "Our DFT code, r²SCAN DFPT Γ-point phonons, permittivity and Born charges with their ground state (56 atoms, 12 k-points, further k-points of its own for the field's response): 5.5 min on 16 vCPUs (AMD EPYC).", "pydefect, finite-size charge corrections, 14 runs: 2 to 3 s each on 4 vCPUs (AMD EPYC), summing to 38 s.", "Our DFT code, r²SCAN single point, 4 runs (56 atoms, 1 k-point): from 12 s to 72 s (spin-polarised, charged cell) on 4 vCPUs (Intel Xeon), summing to 2.9 min.", "Its runs, timed or not, include those on the perfect crystal, and any on an element, but not those behind its hull of competing phases."]}}